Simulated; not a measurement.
{"formula": "Tl3Ge2Br7", "space_group": "I4/mmm", "property": "electronic permittivity and Born charges", "method": {"name": "HSE06 perturbation theory, with the ions held, on the structure from r²SCAN+rVV10", "program": "dft", "known_error": "In our tests of HSE06 on 19 crystals without moments, the electronic permittivity was typically 2% from the measured one, and at worst 35% too low."}, "notes": ["The values leave out spin–orbit coupling.", "The remaining notes are on the crystal's structure and ground state.", "Without spin–orbit coupling, the gap in r²SCAN+rVV10 of a halide of Tl or Pb is typically about 10% too narrow."], "caution": "Some of these results are doubtful; see the notes after them.", "structure": {"cell": {"a": 5.398, "c": 26.957}, "sites": [["Tl", "2a", 0, 0, 0], ["Tl", "4e", 0, 0, 0.1792], ["Ge", "4e", 0, 0, 0.3967], ["Br", "2b", 0, 0, 0.5], ["Br", "4e", 0, 0, 0.2969], ["Br", "8g", 0, 0.5, 0.0979]], "relaxed_in": "r²SCAN+rVV10", "starting_structure": "a calculated one from the Alexandria database"}, "values": {"electronic_permittivity": null, "refractive_index": null, "principal_refractive_indices": null, "birefringence": null, "reflectance_below_the_gap": null, "electronic_polarisability_Å3_per_formula_unit": null, "electronic_permittivity_tensor": null, "born_charges_e": null}, "ground_state": {"method": "r²SCAN+rVV10", "program": "dft", "energy_above_hull_meV_per_atom": 53, "magnetic_order": "none"}, "notes_on_the_results": {"notes": ["The numbers that follow are only as calculated, and are too unsure to count as results. The response to a field didn't converge with the k-points of our usual mesh, and no finer one was run.", "Electronic permittivity ε∞, with the ions held: 6.40 in the plane of a and b and 5.67 along c, with a mean of 6.16. Well below the gap and above the vibrations, the mean gives a refractive index of 2.481, and the birefringence is 0.148, with the lower index for a field along c.", "Born charges in e, as means over directions: Tl1 +1.86, Tl2 +1.89 (principal values +1.63, +1.63 and +2.41), Ge +5.22 (principal values +4.62, +5.51 and +5.51), Br1 −2.09 (principal values −4.18, −1.04 and −1.04), Br2 −1.89 (principal values −3.92, −0.88 and −0.88), Br3 −2.55 (principal values −5.55, −1.14 and −0.96).", "Where the gap without exact exchange is narrow or closed, as it is here, HSE06's electronic permittivity can be far off.", "The structure's stability wasn't tested in HSE06. In r²SCAN+rVV10 a vibration at Γ is imaginary, at 25i cm⁻¹."]}, "run_times": {"this_property": ["HSE06 single point (12 atoms, 25 k-points): 31 s on 16 vCPUs (AMD EPYC).", "HSE06 DFPT permittivity and Born charges with their ground state (12 atoms, 25 k-points): 11 min on 16 vCPUs (AMD EPYC).", "Together these used 3.1 vCPU-hours."]}}